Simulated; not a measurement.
{"series": "Exchange of OMe in M(OMe)2 with NH3, in the gas", "what_changes": "the central atom, M", "about": "These values are gathered from the members' own records, and the series may have further members that aren't given here. A pair of members is compared in the methods that have both. The methods disagree on it if two put it in opposite orders, each by more than any stated margin, and it's otherwise too close to tell if one is within that margin. Signs are counted likewise. A percentage is null where the mean size is within the margin. Agreement between methods doesn't show that they're right.", "quantities": [{"quantity": "the reaction's enthalpy at 298 K, in kJ/mol", "methods_and_checks": ["Single points, in Gaussian bases, on PBE0-D3(BJ) structures, with shared vibrational and spin–orbit terms. CCSD(T) is in a triple-zeta basis, with MP2's correction to quadruple zeta. A member may never have been made. The check that follows covers only the members that are marked as within it. On 30 measured exchange enthalpies (nearly all the mean, per ligand, of replacing all of a centre's halides, methyls or hydrides with HF or water), ωB97M-V is off by a mean of 5 kJ/mol (11%), and passes the marks that were set beforehand."], "members": [{"member": "Mg(OMe)2", "ωB97M-V": 56.3, "PBE0-D3(BJ)": 56.7, "r²SCAN-D4": 60.8, "ωB97M(2)": 56.2, "CCSD(T)": 59.7}, {"member": "Zn(OMe)2", "ωB97M-V": 8.6, "PBE0-D3(BJ)": 8.6, "r²SCAN-D4": 12.8, "ωB97M(2)": 10.6, "CCSD(T)": 10.3}, {"member": "Se(OMe)2", "ωB97M-V": -5.2, "PBE0-D3(BJ)": -9.5, "r²SCAN-D4": -2.7, "ωB97M(2)": -2.1, "CCSD(T)": -3.8}, {"member": "Te(OMe)2", "ωB97M-V": 5.2, "PBE0-D3(BJ)": 1.8, "r²SCAN-D4": 8.6, "ωB97M(2)": 8.2, "CCSD(T)": 6.7}], "agreement": {"margin": 4.0, "all methods": {"on_each_member's_sign": {"agree": 2, "disagree": 0, "too_close_to_tell": 2}, "on_each_pair's_order": {"agree": 5, "disagree": 0, "too_close_to_tell": 1}}, "PBE0-D3(BJ) against ωB97M-V": {"on_each_member's_sign": {"agree": 3, "disagree": 0, "too_close_to_tell": 1}, "on_each_pair's_order": {"agree": 5, "disagree": 0, "too_close_to_tell": 1}, "mean_difference": -1.82, "mean_absolute_difference_as_percent_of_the_mean_size": 10.8, "mean_absolute_difference_in_changes_between_members_as_percent_of_their_mean_size": 9.3}, "r²SCAN-D4 against ωB97M-V": {"on_each_member's_sign": {"agree": 3, "disagree": 0, "too_close_to_tell": 1}, "on_each_pair's_order": {"agree": 5, "disagree": 0, "too_close_to_tell": 1}, "mean_difference": 3.65, "mean_absolute_difference_as_percent_of_the_mean_size": 19.4, "mean_absolute_difference_in_changes_between_members_as_percent_of_their_mean_size": 3.6}, "ωB97M(2) against ωB97M-V": {"on_each_member's_sign": {"agree": 3, "disagree": 0, "too_close_to_tell": 1}, "on_each_pair's_order": {"agree": 5, "disagree": 0, "too_close_to_tell": 1}, "mean_difference": 2.0, "mean_absolute_difference_as_percent_of_the_mean_size": 10.9, "mean_absolute_difference_in_changes_between_members_as_percent_of_their_mean_size": 5.6}, "CCSD(T) against ωB97M-V": {"on_each_member's_sign": {"agree": 3, "disagree": 0, "too_close_to_tell": 1}, "on_each_pair's_order": {"agree": 5, "disagree": 0, "too_close_to_tell": 1}, "mean_difference": 2.0, "mean_absolute_difference_as_percent_of_the_mean_size": 10.6, "mean_absolute_difference_in_changes_between_members_as_percent_of_their_mean_size": 3.3}}}, {"quantity": "the saddle point's enthalpy over the separate reactants at 298 K, in kJ/mol", "methods_and_checks": ["Single points, in Gaussian bases, on PBE0-D3(BJ) structures, with shared vibrational and spin–orbit terms. CCSD(T) is in a triple-zeta basis, with MP2's correction to quadruple zeta. A member may never have been made. The check that follows covers only the members that are marked as within it. A check on 9 measured activation energies (of β-hydride elimination from alkyls of B, Al and Ga, and of the decay of SiH4, Si2H6 and GeH4) missed its marks, as only 5 gave a saddle in PBE0. With ωB97M-V added for such saddles, 9 of the same cases give one, and ωB97M-V is off by a mean of 10 kJ/mol (6.3%), and most on Si2H6, whose saddle lies under its products. Its changes between like molecules are 83% off, and too few are clear for a verdict. Any complex of the two reactants isn't calculated here. Where a Lewis acid meets a base such as NH3 or H2O, the barrier from their complex can be higher by 100 kJ/mol or more."], "members": [{"member": "Mg(OMe)2", "note": "The saddle lies below the separate reactants, which first bind to each other. In enthalpy the saddle lies below the separate products, so parting those takes more than this barrier.", "ωB97M-V": -33.5, "PBE0-D3(BJ)": -41.4, "r²SCAN-D4": -41.7, "ωB97M(2)": -33.8, "CCSD(T)": -33.3}, {"member": "Zn(OMe)2", "note": "The saddle lies below the separate reactants, which first bind to each other. In enthalpy the saddle lies below the separate products, so parting those takes more than this barrier.", "ωB97M-V": -9.0, "PBE0-D3(BJ)": -17.4, "r²SCAN-D4": -17.5, "ωB97M(2)": -7.2, "CCSD(T)": -15.2}, {"member": "Se(OMe)2", "ωB97M-V": 135.0, "PBE0-D3(BJ)": 119.0, "r²SCAN-D4": 109.7, "ωB97M(2)": 138.3, "CCSD(T)": 137.2}, {"member": "Te(OMe)2", "ωB97M-V": 72.5, "PBE0-D3(BJ)": 59.5, "r²SCAN-D4": 55.4, "ωB97M(2)": 75.8, "CCSD(T)": 73.9}], "agreement": {"margin": 4.0, "all methods": {"on_each_member's_sign": {"agree": 4, "disagree": 0}, "on_each_pair's_order": {"agree": 6, "disagree": 0}}, "PBE0-D3(BJ) against ωB97M-V": {"on_each_member's_sign": {"agree": 4, "disagree": 0}, "on_each_pair's_order": {"agree": 6, "disagree": 0}, "mean_difference": -11.3, "mean_absolute_difference_as_percent_of_the_mean_size": 18.1, "mean_absolute_difference_in_changes_between_members_as_percent_of_their_mean_size": 4.9}, "r²SCAN-D4 against ωB97M-V": {"on_each_member's_sign": {"agree": 4, "disagree": 0}, "on_each_pair's_order": {"agree": 6, "disagree": 0}, "mean_difference": -14.8, "mean_absolute_difference_as_percent_of_the_mean_size": 23.6, "mean_absolute_difference_in_changes_between_members_as_percent_of_their_mean_size": 10.2}, "ωB97M(2) against ωB97M-V": {"on_each_member's_sign": {"agree": 4, "disagree": 0}, "on_each_pair's_order": {"agree": 6, "disagree": 0}, "mean_difference": 2.03, "mean_absolute_difference_as_percent_of_the_mean_size": 3.5, "mean_absolute_difference_in_changes_between_members_as_percent_of_their_mean_size": 2.1}, "CCSD(T) against ωB97M-V": {"on_each_member's_sign": {"agree": 4, "disagree": 0}, "on_each_pair's_order": {"agree": 6, "disagree": 0}, "mean_difference": -0.6, "mean_absolute_difference_as_percent_of_the_mean_size": 4.0, "mean_absolute_difference_in_changes_between_members_as_percent_of_their_mean_size": 4.5}}}]}